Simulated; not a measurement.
{"formula": "EuMg2Sb2", "space_group": "P-3m1", "property": "the band gap in LAK, TASK, mTASK or HLE17, semilocal stand-ins for a hybrid", "method": {"name": "a meta-GGA made for gaps, starting from the crystal as relaxed in r²SCAN+rVV10", "program": "VASP 6.6.1", "settings": {"functional": "mTASK"}, "in_general": "Each meta-GGA is self-consistent on the ground state's structure and magnetic order, without spin–orbit coupling. Against measured gaps, our mean signed errors for s–p semiconductors and for insulators over 4.5 eV were: TASK +0.1 and −0.5 eV, mTASK +0.4 and +0.5, LAK −0.2 and −2.4, HLE17 −0.3 and −1.7, and r²SCAN −0.6 and −2.5. All were low for oxides with empty d shells, and TASK averaged −0.7 in oxides and fluorides. VASP gives the levels, and our own scripts find the band edges. Any check in GPAW calls Libxc through a wrapper of our own for LAK and HLE17, and makes some of its PAW files afresh."}, "values": {"band_gap_in_mTASK_in_eV": null, "excess_of_the_least_direct_gap_over_the_band_gap_in_mTASK_in_eV": null}, "structure": {"cell": {"a": 4.684, "c": 7.655}, "sites": [["Eu", "1a", 0, 0, 0], ["Mg", "2d", "1/3", "2/3", 0.3695], ["Sb", "2d", "1/3", "2/3", 0.7487]], "relaxed_in": "r²SCAN+rVV10", "starting_structure": "a measured one from the Crystallography Open Database"}, "notes_on_the_results": {"notes": ["Band gap in mTASK, by VASP, on the structure and in the magnetic order that r²SCAN+rVV10 gave: not settled, since the electrons did not reach self-consistency."]}, "run_times": {"this_calculation": ["VASP, mTASK ground state and band-edge search, including its r²SCAN start, with its SCF unconverged (10 atoms, 72 k-points, spin-polarised): 38 min on 16 vCPUs (AMD EPYC)."]}}